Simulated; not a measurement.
{"series": "A film of tetragonal (P4mm) PbTiO₃ (001), 11 cation planes thick, ending in PbO, at the polar bulk's lattice, between two like electrodes", "what_changes": "both electrodes", "about": "These values are gathered from the members' own records, and the series may have further members that aren't given here. A pair of members is compared in the methods that have both. The methods disagree on it if two put it in opposite orders, each by more than any stated margin, and it's otherwise too close to tell if one is within that margin. Signs are counted likewise. A percentage is null where the mean size is within the margin. Agreement between methods doesn't show that they're right.", "quantities": [{"quantity": "the electron barrier at the top electrode, with the polarisation pointing towards it, with HSE06's band edges, in eV", "methods_and_checks": ["Each is a shorted, periodic stack at 0 K, relaxed in r²SCAN+rVV10 in VASP from one domain, with interfaces that the learned potential PET-MAD proposed. The other methods are single points on that structure. The electrodes are strained onto the film, by amounts and in cells that can differ between members. An alloy is one ordered arrangement. A stack with an electrode of pure Fe, Co or Ni has collinear spin, and any other has no spin, even if it's magnetic. A barrier is the distance from the Fermi level to the film's band edge, extrapolated to its outermost cations along the straight line of the electrostatic potential at its middle's atoms, whose slope is the field. In a polar (001) fluorite that line is fitted with a tail from each face, which falls to 31% a plane, so its field is the one that the middle would have without the faces' distortions. The values with HSE06's edges are r²SCAN+rVV10's, moved by HSE06's shift of the edge in the film's bulk, so for one bulk their changes are r²SCAN+rVV10's own. These ideal interfaces miss our marks against measured ones, which are rough, oxidised and full of defects. Our 52 barriers with HSE06's edges are a mean of 0.6 eV (28%) off, counting three that we couldn't calculate as wholly wrong, and their changes between electrodes 0.47 eV (94%), with 71% of signs right. In GaN the Fermi level always came out too near the valence band, by up to 1.2 eV. In our own tests, HSE06 in the whole stack differed from its edges alone by a mean of 0.15 eV, and by up to 0.7 (25%). An electrode twice as thick moved two stacks' barriers by up to 0.07 eV (3%), and Quantum ESPRESSO matched VASP's PBEsol barriers to a mean of 0.01 eV (under 1%). Faces of nearly the same energy can have very different barriers, and the search can miss a lower one. Between HfO₂, Hf₀.₅Zr₀.₅O₂ and ZrO₂ on one electrode, beyond the usual shift between those films, 30% of the barriers differed by over 0.25 eV (14% of their mean), and the worst by 2.5 eV, which can reverse the change on switching. So such a difference may come from the face that was found, and not from the film or electrode."], "members": [{"member": "O-ended IrO₂(110)", "note": "Its cell has 75 Å², with an electrode strained by up to 3%. ", "HSE06's edges on r²SCAN+rVV10's line-up": 1.49}, {"member": "O-ended RuO₂(110)", "note": "Its cell has 75 Å², with an electrode strained by up to 3%. ", "HSE06's edges on r²SCAN+rVV10's line-up": 1.19}, {"member": "Ru(0001)", "note": "Its cell has 75 Å², with an electrode strained by up to 2%. It has doubts on the k-mesh and a band edge that may pin a lower method. ", "HSE06's edges on r²SCAN+rVV10's line-up": 1.55}]}, {"quantity": "the electron barrier at the top electrode, with the polarisation pointing towards it, in eV", "methods_and_checks": ["Each is a shorted, periodic stack at 0 K, relaxed in r²SCAN+rVV10 in VASP from one domain, with interfaces that the learned potential PET-MAD proposed. The other methods are single points on that structure. The electrodes are strained onto the film, by amounts and in cells that can differ between members. An alloy is one ordered arrangement. A stack with an electrode of pure Fe, Co or Ni has collinear spin, and any other has no spin, even if it's magnetic. A barrier is the distance from the Fermi level to the film's band edge, extrapolated to its outermost cations along the straight line of the electrostatic potential at its middle's atoms, whose slope is the field. In a polar (001) fluorite that line is fitted with a tail from each face, which falls to 31% a plane, so its field is the one that the middle would have without the faces' distortions. These ideal interfaces miss our marks against measured ones, which are rough, oxidised and full of defects. Our 52 barriers with HSE06's edges are a mean of 0.6 eV (28%) off, counting three that we couldn't calculate as wholly wrong, and their changes between electrodes 0.47 eV (94%), with 71% of signs right. In GaN the Fermi level always came out too near the valence band, by up to 1.2 eV. In our own tests, HSE06 in the whole stack differed from its edges alone by a mean of 0.15 eV, and by up to 0.7 (25%). An electrode twice as thick moved two stacks' barriers by up to 0.07 eV (3%), and Quantum ESPRESSO matched VASP's PBEsol barriers to a mean of 0.01 eV (under 1%). Faces of nearly the same energy can have very different barriers, and the search can miss a lower one. Between HfO₂, Hf₀.₅Zr₀.₅O₂ and ZrO₂ on one electrode, beyond the usual shift between those films, 30% of the barriers differed by over 0.25 eV (14% of their mean), and the worst by 2.5 eV, which can reverse the change on switching. So such a difference may come from the face that was found, and not from the film or electrode."], "members": [{"member": "O-ended IrO₂(110)", "note": "Its cell has 75 Å², with an electrode strained by up to 3%. ", "r²SCAN+rVV10": 0.96, "PBEsol": 0.74, "LDA": 0.69, "RPBE": 0.77, "TASK": 1.17}, {"member": "O-ended RuO₂(110)", "note": "Its cell has 75 Å², with an electrode strained by up to 3%. ", "r²SCAN+rVV10": 0.67, "PBEsol": 0.48, "LDA": 0.43, "RPBE": 0.5, "TASK": 0.77}, {"member": "Ru(0001)", "note": "Its cell has 75 Å², with an electrode strained by up to 2%. It has doubts on the k-mesh and a band edge that may pin a lower method. ", "r²SCAN+rVV10": 1.03, "PBEsol": 0.87, "LDA": 0.8, "RPBE": 0.89, "TASK": 1.15}], "agreement": {"margin": 0.05, "all methods": {"on_each_member's_sign": {"agree": 3, "disagree": 0}, "on_each_pair's_order": {"agree": 2, "disagree": 0, "too_close_to_tell": 1}}, "PBEsol against r²SCAN+rVV10": {"on_each_member's_sign": {"agree": 3, "disagree": 0}, "on_each_pair's_order": {"agree": 3, "disagree": 0}, "mean_difference": -0.19, "mean_absolute_difference_as_percent_of_the_mean_size": 21.4, "mean_absolute_difference_in_changes_between_members_as_percent_of_their_mean_size": 16.7}, "LDA against r²SCAN+rVV10": {"on_each_member's_sign": {"agree": 3, "disagree": 0}, "on_each_pair's_order": {"agree": 3, "disagree": 0}, "mean_difference": -0.247, "mean_absolute_difference_as_percent_of_the_mean_size": 27.8, "mean_absolute_difference_in_changes_between_members_as_percent_of_their_mean_size": 11.1}, "RPBE against r²SCAN+rVV10": {"on_each_member's_sign": {"agree": 3, "disagree": 0}, "on_each_pair's_order": {"agree": 3, "disagree": 0}, "mean_difference": -0.167, "mean_absolute_difference_as_percent_of_the_mean_size": 18.8, "mean_absolute_difference_in_changes_between_members_as_percent_of_their_mean_size": 13.9}, "TASK against r²SCAN+rVV10": {"on_each_member's_sign": {"agree": 3, "disagree": 0}, "on_each_pair's_order": {"agree": 2, "disagree": 0, "too_close_to_tell": 1}, "mean_difference": 0.143, "mean_absolute_difference_as_percent_of_the_mean_size": 16.2, "mean_absolute_difference_in_changes_between_members_as_percent_of_their_mean_size": 30.6}}}, {"quantity": "the electron barrier at the top electrode, with the polarisation pointing away from it, with HSE06's band edges, in eV", "methods_and_checks": ["Each is a shorted, periodic stack at 0 K, relaxed in r²SCAN+rVV10 in VASP from one domain, with interfaces that the learned potential PET-MAD proposed. The other methods are single points on that structure. The electrodes are strained onto the film, by amounts and in cells that can differ between members. An alloy is one ordered arrangement. A stack with an electrode of pure Fe, Co or Ni has collinear spin, and any other has no spin, even if it's magnetic. A barrier is the distance from the Fermi level to the film's band edge, extrapolated to its outermost cations along the straight line of the electrostatic potential at its middle's atoms, whose slope is the field. In a polar (001) fluorite that line is fitted with a tail from each face, which falls to 31% a plane, so its field is the one that the middle would have without the faces' distortions. The values with HSE06's edges are r²SCAN+rVV10's, moved by HSE06's shift of the edge in the film's bulk, so for one bulk their changes are r²SCAN+rVV10's own. These ideal interfaces miss our marks against measured ones, which are rough, oxidised and full of defects. Our 52 barriers with HSE06's edges are a mean of 0.6 eV (28%) off, counting three that we couldn't calculate as wholly wrong, and their changes between electrodes 0.47 eV (94%), with 71% of signs right. In GaN the Fermi level always came out too near the valence band, by up to 1.2 eV. In our own tests, HSE06 in the whole stack differed from its edges alone by a mean of 0.15 eV, and by up to 0.7 (25%). An electrode twice as thick moved two stacks' barriers by up to 0.07 eV (3%), and Quantum ESPRESSO matched VASP's PBEsol barriers to a mean of 0.01 eV (under 1%). Faces of nearly the same energy can have very different barriers, and the search can miss a lower one. Between HfO₂, Hf₀.₅Zr₀.₅O₂ and ZrO₂ on one electrode, beyond the usual shift between those films, 30% of the barriers differed by over 0.25 eV (14% of their mean), and the worst by 2.5 eV, which can reverse the change on switching. So such a difference may come from the face that was found, and not from the film or electrode."], "members": [{"member": "O-ended IrO₂(110)", "note": "Its cell has 75 Å², with an electrode strained by up to 3%. ", "HSE06's edges on r²SCAN+rVV10's line-up": 1.87}, {"member": "O-ended RuO₂(110)", "note": "Its cell has 75 Å², with an electrode strained by up to 3%. ", "HSE06's edges on r²SCAN+rVV10's line-up": 1.69}, {"member": "Ru(0001)", "note": "Its cell has 75 Å², with an electrode strained by up to 2%. It has doubts on the k-mesh and a band edge that may pin a lower method. ", "HSE06's edges on r²SCAN+rVV10's line-up": 0.86}]}, {"quantity": "the electron barrier at the top electrode, with the polarisation pointing away from it, in eV", "methods_and_checks": ["Each is a shorted, periodic stack at 0 K, relaxed in r²SCAN+rVV10 in VASP from one domain, with interfaces that the learned potential PET-MAD proposed. The other methods are single points on that structure. The electrodes are strained onto the film, by amounts and in cells that can differ between members. An alloy is one ordered arrangement. A stack with an electrode of pure Fe, Co or Ni has collinear spin, and any other has no spin, even if it's magnetic. A barrier is the distance from the Fermi level to the film's band edge, extrapolated to its outermost cations along the straight line of the electrostatic potential at its middle's atoms, whose slope is the field. In a polar (001) fluorite that line is fitted with a tail from each face, which falls to 31% a plane, so its field is the one that the middle would have without the faces' distortions. These ideal interfaces miss our marks against measured ones, which are rough, oxidised and full of defects. Our 52 barriers with HSE06's edges are a mean of 0.6 eV (28%) off, counting three that we couldn't calculate as wholly wrong, and their changes between electrodes 0.47 eV (94%), with 71% of signs right. In GaN the Fermi level always came out too near the valence band, by up to 1.2 eV. In our own tests, HSE06 in the whole stack differed from its edges alone by a mean of 0.15 eV, and by up to 0.7 (25%). An electrode twice as thick moved two stacks' barriers by up to 0.07 eV (3%), and Quantum ESPRESSO matched VASP's PBEsol barriers to a mean of 0.01 eV (under 1%). Faces of nearly the same energy can have very different barriers, and the search can miss a lower one. Between HfO₂, Hf₀.₅Zr₀.₅O₂ and ZrO₂ on one electrode, beyond the usual shift between those films, 30% of the barriers differed by over 0.25 eV (14% of their mean), and the worst by 2.5 eV, which can reverse the change on switching. So such a difference may come from the face that was found, and not from the film or electrode."], "members": [{"member": "O-ended IrO₂(110)", "note": "Its cell has 75 Å², with an electrode strained by up to 3%. ", "r²SCAN+rVV10": 1.35, "PBEsol": 1.08, "LDA": 1.03, "RPBE": 1.14, "TASK": 1.69}, {"member": "O-ended RuO₂(110)", "note": "Its cell has 75 Å², with an electrode strained by up to 3%. ", "r²SCAN+rVV10": 1.17, "PBEsol": 0.93, "LDA": 0.88, "RPBE": 0.99, "TASK": 1.46}, {"member": "Ru(0001)", "note": "Its cell has 75 Å², with an electrode strained by up to 2%. It has doubts on the k-mesh and a band edge that may pin a lower method. ", "r²SCAN+rVV10": 0.34, "PBEsol": 0.26, "LDA": 0.21, "RPBE": 0.28, "TASK": 0.44}], "agreement": {"margin": 0.05, "all methods": {"on_each_member's_sign": {"agree": 3, "disagree": 0}, "on_each_pair's_order": {"agree": 3, "disagree": 0}}, "PBEsol against r²SCAN+rVV10": {"on_each_member's_sign": {"agree": 3, "disagree": 0}, "on_each_pair's_order": {"agree": 3, "disagree": 0}, "mean_difference": -0.197, "mean_absolute_difference_as_percent_of_the_mean_size": 20.6, "mean_absolute_difference_in_changes_between_members_as_percent_of_their_mean_size": 18.8}, "LDA against r²SCAN+rVV10": {"on_each_member's_sign": {"agree": 3, "disagree": 0}, "on_each_pair's_order": {"agree": 3, "disagree": 0}, "mean_difference": -0.247, "mean_absolute_difference_as_percent_of_the_mean_size": 25.9, "mean_absolute_difference_in_changes_between_members_as_percent_of_their_mean_size": 18.8}, "RPBE against r²SCAN+rVV10": {"on_each_member's_sign": {"agree": 3, "disagree": 0}, "on_each_pair's_order": {"agree": 3, "disagree": 0}, "mean_difference": -0.15, "mean_absolute_difference_as_percent_of_the_mean_size": 15.7, "mean_absolute_difference_in_changes_between_members_as_percent_of_their_mean_size": 14.9}, "TASK against r²SCAN+rVV10": {"on_each_member's_sign": {"agree": 3, "disagree": 0}, "on_each_pair's_order": {"agree": 3, "disagree": 0}, "mean_difference": 0.243, "mean_absolute_difference_as_percent_of_the_mean_size": 25.5, "mean_absolute_difference_in_changes_between_members_as_percent_of_their_mean_size": 23.8}}}, {"quantity": "the upward polarisation in the film's middle, as a share of the bulk's at the same strain, after relaxing from the upward state", "methods_and_checks": ["Each is a shorted, periodic stack at 0 K, relaxed in r²SCAN+rVV10 in VASP from one domain, with interfaces that the learned potential PET-MAD proposed. The other methods are single points on that structure. The electrodes are strained onto the film, by amounts and in cells that can differ between members. An alloy is one ordered arrangement. A stack with an electrode of pure Fe, Co or Ni has collinear spin, and any other has no spin, even if it's magnetic. The barriers' changes on switching also miss our mark. Eight are a mean of 0.7 eV (130%) from measured ones, which is worse than guessing no change. SrRuO₃'s screening length on BaTiO₃ is 2.1 and 3.4 times two measured ones. An electrode twice as thick moved two stacks' changes by 0.05 eV (14 and 10%). Faces of nearly the same energy can have very different barriers, and the search can miss a lower one. Between HfO₂, Hf₀.₅Zr₀.₅O₂ and ZrO₂ on one electrode, beyond the usual shift between those films, 30% of the barriers differed by over 0.25 eV (14% of their mean), and the worst by 2.5 eV, which can reverse the change on switching. So such a difference may come from the face that was found, and not from the film or electrode."], "members": [{"member": "O-ended IrO₂(110)", "note": "Its cell has 75 Å², with an electrode strained by up to 3%. ", "r²SCAN+rVV10": 0.93}, {"member": "O-ended RuO₂(110)", "note": "Its cell has 75 Å², with an electrode strained by up to 3%. ", "r²SCAN+rVV10": 0.88}, {"member": "Ru(0001)", "note": "Its cell has 75 Å², with an electrode strained by up to 2%. It has doubts on the k-mesh and a band edge that may pin a lower method. ", "r²SCAN+rVV10": 1.13}]}, {"quantity": "the top electrode's electron barrier with the polarisation pointing away from it, less that with it pointing towards it, in eV", "methods_and_checks": ["Each is a shorted, periodic stack at 0 K, relaxed in r²SCAN+rVV10 in VASP from one domain, with interfaces that the learned potential PET-MAD proposed. The other methods are single points on that structure. The electrodes are strained onto the film, by amounts and in cells that can differ between members. An alloy is one ordered arrangement. A stack with an electrode of pure Fe, Co or Ni has collinear spin, and any other has no spin, even if it's magnetic. A barrier is the distance from the Fermi level to the film's band edge, extrapolated to its outermost cations along the straight line of the electrostatic potential at its middle's atoms, whose slope is the field. In a polar (001) fluorite that line is fitted with a tail from each face, which falls to 31% a plane, so its field is the one that the middle would have without the faces' distortions. A cubic electrode on a perovskite starts from one registry in both polarities, and otherwise each polarity has its own lowest interfaces. A change in their bonding can outweigh the imperfect screening, and reverse the sign. The barriers' changes on switching also miss our mark. Eight are a mean of 0.7 eV (130%) from measured ones, which is worse than guessing no change. SrRuO₃'s screening length on BaTiO₃ is 2.1 and 3.4 times two measured ones. An electrode twice as thick moved two stacks' changes by 0.05 eV (14 and 10%). Faces of nearly the same energy can have very different barriers, and the search can miss a lower one. Between HfO₂, Hf₀.₅Zr₀.₅O₂ and ZrO₂ on one electrode, beyond the usual shift between those films, 30% of the barriers differed by over 0.25 eV (14% of their mean), and the worst by 2.5 eV, which can reverse the change on switching. So such a difference may come from the face that was found, and not from the film or electrode."], "members": [{"member": "O-ended IrO₂(110)", "note": "Its cell has 75 Å², with an electrode strained by up to 3%. ", "r²SCAN+rVV10": 0.38, "PBEsol": 0.34, "LDA": 0.34, "RPBE": 0.37, "TASK": 0.53}, {"member": "O-ended RuO₂(110)", "note": "Its cell has 75 Å², with an electrode strained by up to 3%. ", "r²SCAN+rVV10": 0.5, "PBEsol": 0.46, "LDA": 0.45, "RPBE": 0.49, "TASK": 0.68}, {"member": "Ru(0001)", "note": "Its cell has 75 Å², with an electrode strained by up to 2%. It has doubts on the k-mesh and a band edge that may pin a lower method. ", "r²SCAN+rVV10": -0.69, "PBEsol": -0.6, "LDA": -0.59, "RPBE": -0.61, "TASK": -0.71}], "agreement": {"margin": 0.05, "all methods": {"on_each_member's_sign": {"agree": 3, "disagree": 0}, "on_each_pair's_order": {"agree": 3, "disagree": 0}}, "PBEsol against r²SCAN+rVV10": {"on_each_member's_sign": {"agree": 3, "disagree": 0}, "on_each_pair's_order": {"agree": 3, "disagree": 0}, "mean_difference": 0.00333, "mean_absolute_difference_as_percent_of_the_mean_size": 10.8, "mean_absolute_difference_in_changes_between_members_as_percent_of_their_mean_size": 10.9}, "LDA against r²SCAN+rVV10": {"on_each_member's_sign": {"agree": 3, "disagree": 0}, "on_each_pair's_order": {"agree": 3, "disagree": 0}, "mean_difference": 0.00333, "mean_absolute_difference_as_percent_of_the_mean_size": 12.1, "mean_absolute_difference_in_changes_between_members_as_percent_of_their_mean_size": 12.6}, "RPBE against r²SCAN+rVV10": {"on_each_member's_sign": {"agree": 3, "disagree": 0}, "on_each_pair's_order": {"agree": 3, "disagree": 0}, "mean_difference": 0.02, "mean_absolute_difference_as_percent_of_the_mean_size": 6.4, "mean_absolute_difference_in_changes_between_members_as_percent_of_their_mean_size": 7.6}, "TASK against r²SCAN+rVV10": {"on_each_member's_sign": {"agree": 3, "disagree": 0}, "on_each_pair's_order": {"agree": 3, "disagree": 0}, "mean_difference": 0.103, "mean_absolute_difference_as_percent_of_the_mean_size": 22.3, "mean_absolute_difference_in_changes_between_members_as_percent_of_their_mean_size": 16.8}}}, {"quantity": "the top electrode's effective screening length, in Å", "methods_and_checks": ["Each is a shorted, periodic stack at 0 K, relaxed in r²SCAN+rVV10 in VASP from one domain, with interfaces that the learned potential PET-MAD proposed. The other methods are single points on that structure. The electrodes are strained onto the film, by amounts and in cells that can differ between members. An alloy is one ordered arrangement. A stack with an electrode of pure Fe, Co or Ni has collinear spin, and any other has no spin, even if it's magnetic. A barrier is the distance from the Fermi level to the film's band edge, extrapolated to its outermost cations along the straight line of the electrostatic potential at its middle's atoms, whose slope is the field. In a polar (001) fluorite that line is fitted with a tail from each face, which falls to 31% a plane, so its field is the one that the middle would have without the faces' distortions. The effective screening length is ε₀ times the barrier's change on switching, over the displacement field's. A cubic electrode on a perovskite starts from one registry in both polarities, and otherwise each polarity has its own lowest interfaces. A change in their bonding can outweigh the imperfect screening, and reverse the sign. The barriers' changes on switching also miss our mark. Eight are a mean of 0.7 eV (130%) from measured ones, which is worse than guessing no change. SrRuO₃'s screening length on BaTiO₃ is 2.1 and 3.4 times two measured ones. An electrode twice as thick moved two stacks' changes by 0.05 eV (14 and 10%). Faces of nearly the same energy can have very different barriers, and the search can miss a lower one. Between HfO₂, Hf₀.₅Zr₀.₅O₂ and ZrO₂ on one electrode, beyond the usual shift between those films, 30% of the barriers differed by over 0.25 eV (14% of their mean), and the worst by 2.5 eV, which can reverse the change on switching. So such a difference may come from the face that was found, and not from the film or electrode."], "members": [{"member": "O-ended IrO₂(110)", "note": "Its cell has 75 Å², with an electrode strained by up to 3%. ", "r²SCAN+rVV10": 0.02}, {"member": "O-ended RuO₂(110)", "note": "Its cell has 75 Å², with an electrode strained by up to 3%. ", "r²SCAN+rVV10": 0.028}, {"member": "Ru(0001)", "note": "Its cell has 75 Å², with an electrode strained by up to 2%. It has doubts on the k-mesh and a band edge that may pin a lower method. ", "r²SCAN+rVV10": -0.029}]}, {"quantity": "the field along the polarisation, in MV/cm", "methods_and_checks": ["Each is a shorted, periodic stack at 0 K, relaxed in r²SCAN+rVV10 in VASP from one domain, with interfaces that the learned potential PET-MAD proposed. The other methods are single points on that structure. The electrodes are strained onto the film, by amounts and in cells that can differ between members. An alloy is one ordered arrangement. A stack with an electrode of pure Fe, Co or Ni has collinear spin, and any other has no spin, even if it's magnetic. A barrier is the distance from the Fermi level to the film's band edge, extrapolated to its outermost cations along the straight line of the electrostatic potential at its middle's atoms, whose slope is the field. In a polar (001) fluorite that line is fitted with a tail from each face, which falls to 31% a plane, so its field is the one that the middle would have without the faces' distortions. A cubic electrode on a perovskite starts from one registry in both polarities, and otherwise each polarity has its own lowest interfaces. A change in their bonding can outweigh the imperfect screening, and reverse the sign. The barriers' changes on switching also miss our mark. Eight are a mean of 0.7 eV (130%) from measured ones, which is worse than guessing no change. SrRuO₃'s screening length on BaTiO₃ is 2.1 and 3.4 times two measured ones. An electrode twice as thick moved two stacks' changes by 0.05 eV (14 and 10%). Faces of nearly the same energy can have very different barriers, and the search can miss a lower one. Between HfO₂, Hf₀.₅Zr₀.₅O₂ and ZrO₂ on one electrode, beyond the usual shift between those films, 30% of the barriers differed by over 0.25 eV (14% of their mean), and the worst by 2.5 eV, which can reverse the change on switching. So such a difference may come from the face that was found, and not from the film or electrode."], "members": [{"member": "O-ended IrO₂(110)", "note": "Its cell has 75 Å², with an electrode strained by up to 3%. ", "r²SCAN+rVV10": -1.82, "PBEsol": -1.59, "LDA": -1.6, "RPBE": -1.76, "TASK": -2.49}, {"member": "O-ended RuO₂(110)", "note": "Its cell has 75 Å², with an electrode strained by up to 3%. ", "r²SCAN+rVV10": -2.4, "PBEsol": -2.17, "LDA": -2.16, "RPBE": -2.35, "TASK": -3.25}, {"member": "Ru(0001)", "note": "Its cell has 75 Å², with an electrode strained by up to 2%. It has doubts on the k-mesh and a band edge that may pin a lower method. ", "r²SCAN+rVV10": 3.2, "PBEsol": 2.81, "LDA": 2.73, "RPBE": 2.82, "TASK": 3.32}], "agreement": {"margin": 0.3, "all methods": {"on_each_member's_sign": {"agree": 3, "disagree": 0}, "on_each_pair's_order": {"agree": 3, "disagree": 0}}, "PBEsol against r²SCAN+rVV10": {"on_each_member's_sign": {"agree": 3, "disagree": 0}, "on_each_pair's_order": {"agree": 3, "disagree": 0}, "mean_difference": 0.0233, "mean_absolute_difference_as_percent_of_the_mean_size": 11.5, "mean_absolute_difference_in_changes_between_members_as_percent_of_their_mean_size": 11.1}, "LDA against r²SCAN+rVV10": {"on_each_member's_sign": {"agree": 3, "disagree": 0}, "on_each_pair's_order": {"agree": 3, "disagree": 0}, "mean_difference": -0.00333, "mean_absolute_difference_as_percent_of_the_mean_size": 12.5, "mean_absolute_difference_in_changes_between_members_as_percent_of_their_mean_size": 12.7}, "RPBE against r²SCAN+rVV10": {"on_each_member's_sign": {"agree": 3, "disagree": 0}, "on_each_pair's_order": {"agree": 3, "disagree": 0}, "mean_difference": -0.09, "mean_absolute_difference_as_percent_of_the_mean_size": 6.6, "mean_absolute_difference_in_changes_between_members_as_percent_of_their_mean_size": 7.9}, "TASK against r²SCAN+rVV10": {"on_each_member's_sign": {"agree": 3, "disagree": 0}, "on_each_pair's_order": {"agree": 3, "disagree": 0}, "mean_difference": -0.467, "mean_absolute_difference_as_percent_of_the_mean_size": 22.1, "mean_absolute_difference_in_changes_between_members_as_percent_of_their_mean_size": 17.3}}}]}